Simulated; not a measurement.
{"formula": "VOCl", "space_group": "Pmmn", "property": "each d shell's own U and V, and the gap and moments with them", "method": {"name": "linear response for U and V, starting from the crystal as relaxed in r²SCAN+U+rVV10 (U = 1 eV on V)", "program": "dft", "settings": {"element": "V"}, "run_in": "PBEsol+U+V", "as_run": ["The DFT code calculated U and V by linear response in PBEsol, in the ground state's magnetic order and with no atom moved, and repeated that until they were self-consistent."], "by_quantity": ["band gap, spin moment of V: PBEsol with its own U and V"], "in_general": "U, the repulsion within a d shell, and V, that with the ligands' p shells, come from their occupations' response to shifted levels, self-consistently in PBEsol, on the ground state's structure and magnetic order. A U belongs to its functional and orbitals, here the 2+ ions'. Gaps missed measured ones by 0.7 eV on average. A 3d oxide's valence top can be falsely O p, as in LiCoO₂. The DFT code calculates the states, their responses and each U and V. Our own scripts take means, gaps and orbitals' shares from its outputs, and the middle of any V that it gives only as a range.", "caveats": ["U and V are calculated, but the orbitals on which they act were chosen here partly for giving gaps nearer to some measured ones, perhaps including this crystal's."]}, "notes": ["The DFT code calculated U and V by linear response in PBEsol, in the ground state's magnetic order and with no atom moved, and repeated that until they were self-consistent."], "values": {"mean_U_by_linear_response_in_eV": 5.47, "mean_V_to_the_ligands_by_linear_response_in_eV": 0.69, "band_gap_by_PBEsol+U+V_in_eV": 3.34, "largest_moment_of_an_atom_by_PBEsol+U+V_in_μB": 1.53, "d_share_of_the_valence-band_top_by_PBEsol+U+V_in_%": 35}, "structure": {"origin_choice": 2, "cell": {"a": 3.31, "b": 3.753, "c": 7.917}, "sites": [["V", "2a", 0.25, 0.25, 0.1166], ["O", "2b", 0.25, 0.75, 0.0457], ["Cl", "2b", 0.25, 0.75, 0.6687]], "relaxed_in": "r²SCAN+U+rVV10 (U = 1 eV on V)", "starting_structure": "a measured one from the Crystallography Open Database"}, "notes_on_the_results": {"notes": ["U: V 5.47 eV. V: V–Cl 0.36 eV at 2.37 Å; V–O 0.99 eV at 1.96 Å and 0.72 eV at 2.09 Å.", "Raising the d levels of one V atom drives electrons out of its shell at 0.227 per eV with the potential held, and at 0.104 once the other electrons have responded. U is roughly the difference of those two rates' reciprocals.", "Occupations of the natural d orbitals, out of 1: V, 3.14 electrons, majority 0.99 × 2, 0.24 × 2, 0.12 and minority 0.19, 0.18, 0.08, 0.05 × 2.", "Band gap: U and V give 3.34 eV, the same U alone gives 3.23 eV, and plain PBEsol gives none.", "Moments within atomic spheres, with U and V, with the same U alone and with neither, in turn: V 1.53, 1.54 and 1.40 μB.", "Within 0.3 eV of the k-mesh's band edges, the valence band is 38% Cl p, 35% V d and 26% O p, and the conduction band 90% V d, 4% O p and 3% Cl p. Here d is counted on the 2+ ions' orbitals."]}, "run_times": {"this_calculation": ["PBEsol+U+V self-consistent Hubbard parameters by DFPT with ground states and bands (12 atoms, 8 k-points, 8-point q-mesh, spin-polarised): 4.3 min on 16 vCPUs (Intel Xeon)."]}}